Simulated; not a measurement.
{"formula": "Ag2BiS3", "space_group": "P-1", "property": "surface energy and work function", "of": {"face": "(-1 2 1)", "termination": "3 S, with Ag4Bi2 at 0.21 Å beneath it as cut"}, "method": {"name": "r²SCAN on a slab", "program": "dft", "known_error": "In our r²SCAN tests, work functions were 0.2 eV too low on average and up to 0.7 (37 faces of 16 crystals), and five elements' mean surface energies within 21% of measurement; compounds' are untested."}, "notes": ["The surface stress is rough: in our test on one face of a metal, it went from 0.8 to 1.9 N/m with the mesh and the thickness.", "The slab is bare and stoichiometric. A learned potential (PET-OMat) chose its cut and starting positions, from which r²SCAN relaxed it, with its middle held. A reconstruction may have been missed, and no other thickness was tried.", "The values leave out spin–orbit coupling."], "caution": "Some of these results are doubtful; see the notes after them.", "values": {"surface_energy_J_per_m2": 0.35, "work_function_eV": 5.47, "tensile_surface_stress_averaged_over_directions_N_per_m": 0.3, "outer_atoms_move_out_from_slab_middle_A": {"S": {"least": -0.12, "greatest": 0.81}}}, "structure": {"cell": {"a": 6.635, "b": 6.851, "c": 6.779, "alpha": 60.54, "beta": 71.96, "gamma": 82.07}, "sites": [["Ag", "1a", 0, 0, 0], ["Ag", "1f", 0.5, 0, 0.5], ["Ag", "2i", -0.0081, 0.6558, 0.678], ["Bi", "2i", 0.4965, 0.6648, 0.1721], ["S", "2i", 0.2326, 0.0451, 0.2228], ["S", "2i", 0.2012, 0.3297, 0.6234], ["S", "2i", 0.2864, 0.6823, 0.8594]], "relaxed_in": "r²SCAN", "starting_structure": "a calculated one from the Alexandria database", "slab": {"atoms": 48, "thickness_A": 11.3, "surface_cell": {"a": 8.71, "b": 10.86, "gamma": 73.3}}}, "ground_state": {"method": "r²SCAN", "program": "dft", "energy_above_hull_meV_per_atom": 43, "magnetic_order": "none"}, "notes_on_the_results": {"notes": ["Relaxing moves Ag atoms by up to 1.6 Å, so the values are of a face that has rearranged, and may no longer end as it was cut.", "The atoms of so soft a crystal can stay where the learned potential left them, with forces under the limit, so the outer atoms' moves are unsure.", "The cut breaks 6.6 Ag–S (2.59 to 3.01 Å) and 4.4 Bi–S (2.67 to 3.04 Å) bonds per nm², besides 2.2 Ag–S (3.05 Å) contacts, for the two new faces together.", "Another cut of this face gives 0.31 J/m², as the mean of its two sides."]}, "run_times": {"this_property": ["The learned potential PET-OMat, first guess at the structure, which DFT may not use (12 atoms): 9 s on 4 vCPUs (AMD EPYC).", "The learned potential PET-OMat, screening and relaxations of candidate slabs, 3 runs (at most 112 atoms): from 92 s (1 face) to 11 min (19 faces) on 16 vCPUs (AMD EPYC), summing to 15 min.", "r²SCAN relaxation in a fixed cell, 5 runs (cell with vacuum): from 1.7 min (36 atoms, 24 k-points, 7 steps) to 6.5 min (48 atoms, 20 k-points, 11 steps) on 16 vCPUs (Intel Xeon), summing to 16 min.", "r²SCAN single point, 8 runs: from 56 s (12 atoms, 840 k-points) to 3.4 min (48 atoms, 35 k-points, cell with vacuum) on 16 vCPUs (Intel Xeon), summing to 16 min.", "Together these used 12 vCPU-hours.", "These runs were for 5 cuts of its faces together."]}}